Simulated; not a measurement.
{"formula": "BiSbCl", "space_group": "C2/m", "property": "band gap", "method": {"name": "HSE06, without phonons or spin–orbit coupling, but for the values that name the coupling", "program": "dft", "known_error": "In our tests on 56 compounds of Tl, Pb or Bi, HSE06 without spin–orbit coupling missed the measured gap by 0.5 eV on average, and was usually too wide."}, "notes": ["HSE06's band edges were sought on its k-mesh, at points where the ground state's bands lie at or near their edges, and where its own levels pointed to a narrower gap. So a place that symmetry doesn't fix is usually taken from those bands, and is only rough.", "The change that spin–orbit coupling makes to the gap is from HSE06 made self-consistent with it.", "In our tests on 16 gaps under 4 eV, HSE06 with the coupling was 0.2 eV narrower than measured on average, and it can be 1 eV narrower in an ionic crystal.", "Coordinates of k are in the reciprocal axes of the conventional cell.", "The remaining notes are on the crystal's structure and ground state.", "The ground state's two gaps alone don't show whether spin–orbit coupling has inverted the bands."], "caution": "Some of these results are doubtful; see the notes after them.", "structure": {"cell": {"a": 11.199, "b": 4.383, "c": 8.656, "beta": 122.41}, "sites": [["Bi", "4i", 0.2086, 0, 0.2168], ["Sb", "4i", 0.1319, 0, 0.5197], ["Cl", "4i", 0.4081, 0, 0.1199]], "relaxed_in": "r²SCAN+rVV10", "starting_structure": "a calculated one from the Alexandria database"}, "values": {"band_gap_eV": 0.8, "gap_type": "indirect", "valence_top_at": "zone-boundary point k = (1, 0, −0.5)", "conduction_bottom_at": "near k = (0.9, 0, −0.13)", "least_direct_gap_eV": 1.07, "least_direct_gap_at": "near k = (0.93, 0, −0.19)", "band_gap_with_spin_orbit_eV": 0.53, "least_direct_gap_with_spin_orbit_eV": 0.58}, "ground_state": {"method": "r²SCAN+rVV10", "program": "dft", "energy_above_hull_meV_per_atom": 27, "band_gap_eV": 0.57, "band_gap_with_spin_orbit_eV": 0.37, "magnetic_order": "none"}, "notes_on_the_results": {"notes": ["At their nearest, the two edges' k-points lie 0.29 Å⁻¹ apart.", "In so narrow a gap the coupling may have inverted the bands, which this calculation doesn't check."]}, "run_times": {"this_property": ["HSE06 single point with band energies, 2 runs (6 atoms, bands at 8 k-points): 16 s (60 k-points) and 19 s (100 k-points) on 16 vCPUs (Intel Xeon).", "HSE06+SOC single point with band energies (6 atoms, 60 k-points, bands at 5 k-points): 3.3 min on 16 vCPUs (Intel Xeon).", "Together these used 62 vCPU-minutes."]}}